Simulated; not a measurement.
{"formula": "ZrV(PO4)2", "space_group": "C2/m", "property": "magnetic ordering temperature, exchange couplings and magnons", "method": {"name": "r²SCAN+U (U = 1 eV on V) fit to collinear orders' energies, with a classical Monte Carlo", "program": "The DFT code and UppASD 6.0.2", "known_error": "On oxides and fluorides with a U it was mostly too low, and came within a quarter of the measured ordering temperature for 7 of 9 in our first test but only 1 of 11 in a second, where it gave 0.1 to 2 times the measured one, and it was far too high for a ferromagnetic iodide."}, "notes": ["These values belong to the calculated collinear order, which may well not be the real one, and another order would have others.", "The couplings are from the energies of collinear orders, with the relaxed crystal held. 10 runs were made, in cells of up to 24 atoms. The k-meshes have 30 to 45 points.", "They are fitted to E = −Σ J e·e over pairs of unit vectors, so a positive J favours parallel spins. There are 5 couplings, out to 8.5 Å, which take in those of longer bonds. The fit has no separate term for 2 bonds within that reach, the shortest at 8.16 Å, so their couplings are either missing or taken in by others. They have as many terms as there are energies, so nothing tests the fit.", "The model leaves out anisotropy, which can hold a collinear order against a small gain.", "The Curie–Weiss temperature is much rougher than an ordering temperature, and can have the wrong sign where couplings compete.", "A coupling's neighbours are the number of such pairs that an atom of its first site has, on average.", "With the same couplings, quantum spins S would have mean-field and Curie–Weiss temperatures (S + 1)/S times as large as these classical ones.", "With a U the couplings and magnons may still be too strong. Classical spins order too low, which can hide that in the temperature.", "The remaining notes are on the crystal's structure and ground state.", "In our tests on oxides, the gap in r²SCAN with a U missed measured ones by 0.5 eV on average, and was about as often too wide as too narrow.", "r²SCAN+U can choose the wrong magnetic order, or give one to a crystal that really has none."], "caution": "Some of these results are doubtful; see the notes after them.", "structure": {"cell": {"a": 8.161, "b": 5.363, "c": 6.537, "beta": 90.92}, "sites": [["Zr", "2a", 0, 0, 0], ["V", "2c", 0, 0, 0.5], ["P", "4i", 0.3502, 0, 0.7421], ["O", "4i", 0.2441, 0, 0.9347], ["O", "4i", 0.2528, 0, 0.5479], ["O", "8j", 0.0369, 0.2635, 0.2411]], "relaxed_in": "r²SCAN+U (U = 1 eV on V)", "starting_structure": "a calculated one from the Alexandria database"}, "values": {"neel_temperature_K": null, "mean_field_temperature_K": null, "curie_weiss_temperature_K": -24, "model_keeps_the_order": false, "magnon_bandwidth_meV": null, "mean_spins_with_what_they_induce_μB": {"V": 3.0}, "chief_couplings": [{"pair": "V–V", "distance_Å": 4.88, "neighbours": 4, "spins": "half opposed", "J_meV": -0.66}, {"pair": "V–V", "distance_Å": 5.36, "neighbours": 2, "spins": "opposed", "J_meV": -0.8}, {"pair": "V–V", "distance_Å": 6.54, "neighbours": 2, "spins": "opposed", "J_meV": -0.92}, {"pair": "V–V", "distance_Å": 8.11, "neighbours": 4, "spins": "half opposed", "J_meV": -0.01}, {"pair": "V–V", "distance_Å": 8.46, "neighbours": 4, "spins": "parallel", "J_meV": -0.01}]}, "ground_state": {"method": "r²SCAN+U", "program": "dft", "energy_above_hull_meV_per_atom": 44, "magnetic_order": "antiferromagnetic"}, "notes_on_the_results": {"notes": ["All of one atom's couplings add up to: V +3.41 meV. In such a sum each counts as positive where it favours this order. In the model, parallel spins lie 4.8 meV per spin above this order, with the structure held.", "Cooled in UppASD, the model ends in a spiral or canted state, 0.27 meV per spin below this order. That gain is 13.8% of the cooled state's energy. In that state the V–V pairs at 4.88 Å that are parallel in this order have a mean cosine of −0.38, and the V–V pairs at 4.88 Å that are opposed in this order have a mean cosine of −0.50.", "In a classical Monte Carlo (UppASD) the cooled state orders at 8.8 K, against 15 K in mean field. Since that state isn't the collinear order that was calculated, neither of its temperatures is given as a value."]}, "run_times": {"this_property": ["r²SCAN+U single point, 4 runs (24 atoms, spin-polarised): from 7 s (32 k-points) to 22 s (45 k-points) on 16 vCPUs (AMD EPYC), summing to 55 s.", "r²SCAN+U single point, 6 runs (24 atoms, spin-polarised): from 17 s (30 k-points) to 24 s (36 k-points) on 4 vCPUs (AMD EPYC), summing to 2.1 min.", "UppASD, classical Heisenberg Monte Carlo temperature scan with the model's ground state (2 spins and 16 couplings per cell, supercells of some thousands of spins): 30 s on 16 vCPUs (Intel Xeon).", "Together these used 31 vCPU-minutes."]}}